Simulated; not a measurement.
{"formula": "YAgSeS", "space_group": "P2_1", "property": "Seebeck coefficient against doping and temperature", "of": {"carriers": "electrons"}, "method": {"name": "Boltzmann equation at a constant relaxation time, on r²SCAN's bands with spin–orbit coupling", "program": "The DFT code and BoltzTraP2 26.3.1", "known_error": "In our only tests with gaps over 1 eV in r²SCAN, on three oxides and TiCoSb, whose gaps reach 2.2 eV, it fell short of all 14 measured coefficients, typically by a third."}, "notes": ["BoltzTraP2 interpolated the bands from 230 k-points that symmetry leaves distinct, and misses further points near the edges by about 1 meV.", "Each mass is that of one parabolic band with as many electrons and the same conductivity or Seebeck coefficient.", "The values without an axis are for grains of all orientations side by side. In so low a symmetry the axes are the conductivity's principal ones, which are found anew at each doping and temperature.", "While one sign of carrier conducts, the coefficient depends on how the relaxation time changes with energy, and not on its length. The second set of values has scattering in proportion to the density of states, which in doped crystals missed measurements by more, nearly always falling short, and sometimes had the wrong sign.", "Doping only moves the Fermi level in the static crystal's bands, which is crude at 10²¹ per cm³. Phonon drag and polarons are left out, and whether the crystal can be so doped or so heated isn't calculated.", "The remaining notes are on the crystal's structure and ground state.", "r²SCAN puts Cu's and Ag's filled d levels too high, so such a compound's gap is typically 0.6 to 1.1 eV too narrow, and can close."], "structure": {"cell": {"a": 4.185, "b": 6.666, "c": 6.667, "beta": 91.06}, "sites": [["Ag", "2a", 0.0009, 0, 0.2519], ["Y", "2a", 0.2267, 0.4922, 0.2648], ["Se", "2a", 0.2782, 0.1967, 0.9499], ["S", "2a", 0.261, 0.7945, 0.5489]], "relaxed_in": "r²SCAN", "starting_structure": "a calculated one from the Open Quantum Materials Database"}, "values": {"net_doping_per_cm3": [1e+18, 1e+19, 1e+20, 1e+21], "seebeck_coefficient_microvolt_per_K": {"300 K": [-393, -204, -72, -52], "600 K": [-501, -308, -150, -99], "900 K": [-595, -400, -230, -136]}, "seebeck_coefficient_with_scattering_by_density_of_states_microvolt_per_K": {"300 K": [-336, -152, -28, 4], "600 K": [-426, -232, -67, -2], "900 K": [-486, -290, -112, -14]}, "seebeck_coefficient_by_axis_microvolt_per_K": {"best conducting": {"300 K": [-400, -212, -81, -47], "600 K": [-516, -323, -165, -95], "900 K": [-611, -416, -243, -133]}, "second": {"300 K": [-387, -198, -64, -56], "600 K": [-490, -296, -137, -106], "900 K": [-579, -384, -215, -141]}, "third": {"300 K": [-389, -200, -63, -60], "600 K": [-488, -294, -136, -101], "900 K": [-579, -384, -217, -136]}}, "conductivity_over_relaxation_time_1e18_per_ohm_m_s": {"300 K": [0.058, 0.57, 4.9, 37], "600 K": [0.052, 0.51, 4.6, 36], "900 K": [0.046, 0.45, 4.2, 34]}, "conductivity_over_relaxation_time_by_axis_1e18_per_ohm_m_s": {"best conducting": {"300 K": [0.073, 0.72, 7.0, 64], "600 K": [0.07, 0.7, 6.8, 61], "900 K": [0.067, 0.67, 6.6, 57]}, "second": {"300 K": [0.051, 0.5, 3.8, 24], "600 K": [0.043, 0.42, 3.5, 24], "900 K": [0.035, 0.35, 3.1, 23]}, "third": {"300 K": [0.051, 0.49, 3.8, 24], "600 K": [0.042, 0.41, 3.4, 24], "900 K": [0.035, 0.34, 3.1, 23]}}, "undoped_seebeck_coefficient_microvolt_per_K": {"900 K": -115}, "undoped_seebeck_coefficient_with_scattering_by_density_of_states_microvolt_per_K": {"900 K": -178}, "undoped_seebeck_coefficient_by_axis_microvolt_per_K": {"best conducting": {"900 K": -330}, "second": {"900 K": 120}, "third": {"900 K": -65}}, "undoped_conductivity_over_relaxation_time_1e18_per_ohm_m_s": {"900 K": 0.00057}, "undoped_conductivity_over_relaxation_time_by_axis_1e18_per_ohm_m_s": {"best conducting": {"900 K": 0.00071}, "second": {"900 K": 0.00055}, "third": {"900 K": 0.00046}}, "undoped_carriers_of_each_sign_per_cm3": {"900 K": 7000000000000000.0}, "fermi_level_above_the_conduction_band_bottom_eV": {"300 K": [-0.05, 0.02, 0.15, 0.42], "600 K": [-0.17, -0.04, 0.12, 0.4], "900 K": [-0.31, -0.13, 0.07, 0.36]}, "conductivity_mass_in_electron_masses": {"300 K": [0.48, 0.49, 0.58, 0.76], "600 K": [0.54, 0.55, 0.61, 0.78], "900 K": [0.62, 0.62, 0.67, 0.82]}, "seebeck_mass_in_electron_masses": {"300 K": [0.46, 0.46, 0.53, 1.7], "600 K": [0.53, 0.54, 0.66, 1.8], "900 K": [0.73, 0.75, 0.89, 1.8]}, "highest_power_factor_over_relaxation_time_1e10_W_per_m_K2_s": {"300 K": 10, "600 K": 35, "900 K": 63}, "doping_at_that_power_factor_per_cm3": {"300 K": 1e+21, "600 K": 1e+21, "900 K": 1e+21}, "seebeck_coefficient_at_that_power_factor_microvolt_per_K": {"300 K": -52, "600 K": -99, "900 K": -136}, "with_a_coefficient_of_at_least_100_microvolt_per_K": {"highest_power_factor_over_relaxation_time_1e10_W_per_m_K2_s": {"300 K": 2.7, "600 K": 34}, "doping_at_that_power_factor_per_cm3": {"300 K": 3e+19, "600 K": 9e+20}, "seebeck_coefficient_at_that_power_factor_microvolt_per_K": {"300 K": -132, "600 K": -100}}, "gap_of_these_bands_eV": 1.42}, "ground_state": {"method": "r²SCAN", "program": "dft", "energy_above_hull_meV_per_atom": 20, "magnetic_order": "none"}, "notes_on_the_results": {"notes": ["The bands have a gap of 1.42 eV, against a gap of 1.43 eV without spin–orbit coupling.", "Within 0.3 eV of their bottom, the conduction bands have minima at Γ (one valley) and at Γ (one valley, 0.28 eV higher).", "The undoped values hang on the gap, and the coefficient above all on the assumption that electrons and holes have the same relaxation time. At 900 K they hold only for a perfect crystal, since a real one's defects can outnumber so few carriers. At 300 and 600 K the gap is too wide for the sums to give them.", "The highest power factor is sought among the dopings of 10¹⁷ to 10²¹ per cm³ that give the coefficient the carriers' own sign, and leave the Fermi level within 0.5 eV of the gap. At 300, 600 and 900 K it is still rising at one of those limits. At 300 and 600 K its coefficient is under 100 μV/K in size, so the carriers' own conduction of heat would leave a poor thermoelectric."]}, "run_times": {"this_property": ["r²SCAN+SOC single point with band energies, 3 runs (8 atoms, 54 k-points): from 41 s (bands at 138 k-points) to 49 s (bands at 50 k-points) on 16 vCPUs (Intel Xeon), summing to 2.3 min.", "BoltzTraP2, band interpolation and Boltzmann transport (8 atoms, 14 bands, 230 irreducible k-points): 7 s on 4 vCPUs (AMD EPYC).", "BoltzTraP2, band interpolation and search for valleys (8 atoms, 14 bands, 230 irreducible k-points): 3 s on 4 vCPUs (AMD EPYC).", "Together these used 38 vCPU-minutes."]}}